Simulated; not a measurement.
{"formula": "CsCa2Br5", "space_group": "Immm", "property": "relaxed structure and formation energy", "method": {"name": "r²SCAN+rVV10", "program": "dft"}, "notes": ["A learned potential took the relaxation's first steps, and DFT finished it. No distortion of lower symmetry was looked for, except any that an order of spins or orbitals brings, so the crystal may be unstable against one.", "The hull is built from a list of measured and predicted phases of these elements, in the same method. Most of those were relaxed by a learned potential and then loosely by DFT, which in a few left the potential's cell as it was.", "A label such as Br1 counts that element's sites, in the structure's order.", "The formation energy is relative to bcc Cs, fcc Ca and solid Br₂.", "Our list of phases has no other structure of this formula, so none was compared.", "The gap of a halide in r²SCAN+rVV10 is typically 25 to 35% too narrow, by our tests."], "structure": {"cell": {"a": 4.432, "b": 7.441, "c": 15.565}, "sites": [["Cs", "2a", 0, 0, 0], ["Ca", "4j", 0.5, 0, 0.3154], ["Br", "2d", 0.5, 0, 0.5], ["Br", "8l", 0, 0.2594, 0.3427]], "relaxed_in": "r²SCAN+rVV10", "before_relaxation": {"source": "a calculated one from the Alexandria database", "space_group": "Immm", "cell": {"a": 4.558, "b": 7.532, "c": 15.88}, "sites": [["Cs", "2a", 0, 0, 0], ["Ca", "4j", 0.5, 0, 0.3159], ["Br", "2d", 0.5, 0, 0.5], ["Br", "8l", 0, 0.2568, 0.3405]]}}, "values": {"formation_energy_eV_per_atom": -2.248, "energy_above_hull_meV_per_atom": 24, "cohesive_energy_eV_per_atom": 3.83, "band_gap_eV": 4.38, "gap_is_direct": false, "least_direct_gap_eV": 4.5, "density_g_per_cm3": 3.96, "volume_Å3_per_atom": 32.08, "magnetic_order": "none", "dimensions_of_bonding": 3, "is_polar": false, "nearest_neighbours_Å": {"Ca–Br": 2.87, "Cs–Br": 3.72}, "neighbours": {"Cs": "10 Br (2 at 3.72 and 8 at 3.76 Å)", "Ca": "7 Br (1 at 2.87, 4 at 2.97 and 2 at 3.04 Å)", "Br1": "2 Ca at 2.87 Å (180° apart) and 2 Cs at 3.72 Å", "Br2": "3 Ca (2 at 2.97 and 1 at 3.04 Å) and 2 Cs at 3.76 Å"}, "lowest_mixture_of_other_formulas": [{"formula": "CsCaBr3", "space_group": "I4/mcm", "share_of_atoms": 0.625, "formation_energy_eV_per_atom": -2.256, "structure_is_by_analogy": true}, {"formula": "CaBr2", "space_group": "R-3m", "share_of_atoms": 0.375, "formation_energy_eV_per_atom": -2.298, "structure_is_from": "Alexandria"}], "energy_above_that_mixture_meV_per_atom": 24}, "notes_on_the_results": {"notes": ["Through its 7 Br, Ca shares edges with 6 Ca, and a corner with 1 Ca. That count leaves out Cs.", "The CaBr₂ in the mixture lies 7 meV per atom below a measured form, which is in space group Pnnm (COD 4031227).", "No moments survive from a start with parallel spins.", "The band gap is indirect, from Γ to the zone-boundary point k = (0, 0, 1). The least direct gap lies at the zone-boundary point k = (0, 0, 1). Here k is in the reciprocal axes of the conventional cell."], "on_the_method": {"known_error": "On compounds with a large volume per atom in our tests, it missed measured formation enthalpies by 0.06 eV per atom and volumes by 1.7% on average. Its competing phases and elements may have used any of our builds. Put on one zero, their energies agreed within 0.13 meV per atom in nine of ten, but about one magnetic run in fifty ended in another state."}}, "run_times": {"relaxation_and_ground_state": ["The learned potential PET-MAD, first guess at the structure, which DFT may not use (8 atoms): 13 s on 4 vCPUs (Intel Xeon).", "r²SCAN+rVV10 single point, 2 runs (8 atoms): 10 s (45 k-points, spin-polarised) and 11 s (160 k-points) on 4 vCPUs (Intel Xeon).", "r²SCAN+rVV10 relaxation (8 atoms, 45 k-points, 5 steps): 11 s on 4 vCPUs (Intel Xeon).", "r²SCAN+rVV10 single point with band energies, 2 runs (8 atoms, 45 k-points): 8 s (bands at 11 k-points) and 16 s (bands at 62 k-points) on 4 vCPUs (Intel Xeon).", "Together these used 4.6 vCPU-minutes."]}}